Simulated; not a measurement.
{"formula": "Na6UMo4O18", "space_group": "P-1", "property": "Bader charges", "method": {"name": "r²SCAN, with Bader's analysis of the density", "program": "our DFT code", "known_error": "In our tests on over 100 crystals, our DFT code's and VASP's mean charges of an element differed by 0.01 e in the median, and by about 0.3 e at most, in perchlorates, where our DFT code's match a calculation with all the electrons."}, "notes": ["Sites are numbered by element in the order of the structure's list, and are given only where an element's atoms differ by 0.05 e or more.", "A Bader charge is not an oxidation state: in a salt it's usually smaller, and in an alloy it also counts how the atoms share the space.", "Our own script averages the atoms' charges, and gives any maximum of the density on a bond between two like atoms of a non-metal or metalloid to those atoms.", "The values leave out spin–orbit coupling.", "The remaining notes are on the crystal's structure and ground state.", "Where empty 5f levels set the gap, that in r²SCAN can be far narrower than a hybrid functional's, and we haven't tested it against measurement.", "With spin–orbit coupling a gap in r²SCAN is usually too narrow, so it needn't be nearer the real one than the gap without."], "caution": "The crystal's structure or ground state is in some doubt; see the notes after the results.", "structure": {"cell": {"a": 7.014, "b": 9.679, "c": 13.458, "alpha": 73.22, "beta": 87.42, "gamma": 84.43}, "sites": [["Na", "2i", 0.033, 0.0825, 0.1173], ["Na", "2i", 0.1771, 0.5238, 0.5786], ["Na", "2i", 0.2419, 0.1658, 0.3369], ["Na", "2i", 0.2686, 0.708, 0.7804], ["Na", "2i", 0.3943, 0.7514, 0.0595], ["Na", "2i", 0.4702, 0.809, 0.4562], ["U", "2i", 0.0692, 0.3202, 0.8306], ["Mo", "2i", 0.0434, 0.1458, 0.5959], ["Mo", "2i", 0.2456, 0.4086, 0.0696], ["Mo", "2i", 0.3523, 0.5029, 0.3471], ["Mo", "2i", 0.4604, 0.0131, 0.828], ["O", "2i", -0.0124, 0.1492, 0.9079], ["O", "2i", -0.0009, 0.977, 0.6817], ["O", "2i", 0.082, 0.2649, 0.6745], ["O", "2i", 0.1224, 0.2877, 0.1685], ["O", "2i", 0.1546, 0.7796, 0.4832], ["O", "2i", 0.1239, 0.588, 0.0431], ["O", "2i", 0.143, 0.4964, 0.7565], ["O", "2i", 0.1619, 0.4505, 0.4339], ["O", "2i", 0.2492, 0.6117, 0.2243], ["O", "2i", 0.2678, 0.3418, 0.9581], ["O", "2i", 0.2416, 0.121, 0.5164], ["O", "2i", 0.2961, 0.8811, 0.8787], ["O", "2i", 0.3461, 0.0227, 0.0887], ["O", "2i", 0.3618, 0.1937, 0.8229], ["O", "2i", 0.4629, -0.0045, 0.2962], ["O", "2i", 0.5015, 0.6024, 0.3952], ["O", "2i", 0.477, 0.4087, 0.1092], ["O", "2i", 0.5175, 0.6596, 0.6605]], "relaxed_in": "r²SCAN", "starting_structure": "a measured one from the Crystallography Open Database"}, "values": {"mean_charges_e": {"Na": 0.9, "U": 3.1, "Mo": 2.7, "O": -1.07}, "charges_of_unlike_sites_e": {"O1": -0.99, "O2": -1.07, "O3": -1.13, "O4": -1.07, "O5": -1.08, "O6": -1.12, "O7": -1.01, "O8": -1.06, "O9": -1.14, "O10": -1.09, "O11": -1.08, "O12": -1.12, "O13": -1.04, "O14": -1.1, "O15": -1.08, "O16": -1.05, "O17": -1.0, "O18": -1.1}, "mean_basin_volumes_Å3": {"Na": 9.0, "U": 14.2, "Mo": 11.0, "O": 17.7}}, "ground_state": {"method": "r²SCAN", "program": "our DFT code", "energy_above_hull_meV_per_atom": 15, "magnetic_order": "none"}, "notes_on_the_results": {"notes": ["The remaining notes are on the crystal's structure and ground state.", "The crystal's relaxation moved far from the starting structure.", "The ground state's band edges weren't searched for again with spin–orbit coupling, so its gap with that may be too wide."]}, "run_times": {"this_property": ["Our DFT code, r²SCAN single point with Bader charges (58 atoms, 60 k-points): 94 s on 16 vCPUs (Intel Xeon)."]}}